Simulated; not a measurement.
{"formula": "NaLiY2Te4", "space_group": "P2/m", "property": "band gap", "method": {"name": "HSE06, without phonons or spin–orbit coupling, but for the values that name the coupling", "program": "dft", "known_error": "In our tests on 150 semiconductors to which it gave 1 to 4 eV, HSE06 missed the measured gap by 0.3 eV on average, and was up to about 1 eV too narrow in ionic ones."}, "notes": ["The change that spin–orbit coupling makes to the gap is from HSE06 made self-consistent with it.", "In our tests on 16 gaps under 4 eV, HSE06 with the coupling was 0.2 eV narrower than measured on average, and it can be 1 eV narrower in an ionic crystal.", "Coordinates of k are in the reciprocal axes of the conventional cell."], "values": {"band_gap_eV": 1.73, "gap_type": "direct", "valence_top_at": "Γ", "conduction_bottom_at": "Γ", "least_direct_gap_eV": 1.73, "band_gap_with_spin_orbit_eV": 1.41, "least_direct_gap_with_spin_orbit_eV": 1.41}, "structure": {"cell": {"a": 7.563, "b": 4.369, "c": 7.652, "beta": 109.25}, "sites": [["Na", "1a", 0, 0, 0], ["Li", "1e", 0.5, 0.5, 0], ["Y", "1f", 0, 0.5, 0.5], ["Y", "1g", 0.5, 0, 0.5], ["Te", "2m", 0.2522, 0, 0.7463], ["Te", "2n", 0.2556, 0.5, 0.2566]], "relaxed_in": "r²SCAN+rVV10", "starting_structure": "a calculated one from the Alexandria database"}, "ground_state": {"method": "r²SCAN+rVV10", "program": "dft", "energy_above_hull_meV_per_atom": 7, "band_gap_eV": 1.39, "band_gap_with_spin_orbit_eV": 1.11, "magnetic_order": "none"}, "notes_on_the_results": {"notes": ["The conduction bands are as low at the zone-boundary point k = (0.5, 0.5, −0.5), to within 0.01 eV."]}, "run_times": {"this_property": ["HSE06 single point with band energies (8 atoms, 54 k-points, bands at 3 k-points): 30 s on 16 vCPUs (Intel Xeon).", "HSE06 single point (8 atoms, 16 k-points): 7 s on 16 vCPUs (Intel Xeon).", "HSE06+SOC single point (8 atoms, 16 k-points): 33 s on 16 vCPUs (AMD EPYC).", "Together these used 19 vCPU-minutes."]}}